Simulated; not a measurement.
{"formula": "Bi3SbTe6", "space_group": "P2_1/m", "property": "point defect", "of": {"defect": "Bi vacancy", "site": ["Bi", "2e", 0.424, 0.25, 0.8574]}, "method": {"name": "HSE06 supercell at one k-point, with the atoms held where r²SCAN+rVV10 left them after a search in PBEsol, and corrected for its size", "program": "VASP 6.6.1, with our DFT code for the band gap and the permittivities, and pydefect 0.10.1 for the correction", "known_error": "This sort of defect wasn't checked systematically, but donors' levels deeper than 0.1 eV were 0.3 eV from measured ones on average, and anion vacancies' 0.5 eV."}, "notes": ["Charges from +3 to −3 were calculated, in a supercell of 60 atoms whose images lie 13.0 Å apart. There, at one mean-value k-point, away from Γ, VASP relaxed 53 defect structures with PBEsol, and then, with r²SCAN+rVV10, the best at each charge that the defect held. A relaxation stops, often at its first step in the second functional, once it is predicted to gain under 4 meV more in the first or 8 meV in the second, and that gain is counted. One that runs out of steps may have up to 50 meV left. The size correction (after Kumagai and Oba) uses a static permittivity taken as 33 to 87 by axis. In our DFT code's perturbation theory with r²SCAN a polar vibration is too near zero in frequency to fix the permittivity, and that vibration is taken as real and very soft. Of three sites it is on the one that is lowest at a charge of −3, by 0.39 and 1.03 eV in PBEsol. Its other charges were started only there, and on another site its levels may differ.", "The remaining notes are on the crystal's structure and ground state.", "The ground state's band edges weren't searched for again with spin–orbit coupling, so its gap with that may be too wide. The ground state's two gaps alone don't show whether spin–orbit coupling has inverted the bands.", "Without spin–orbit coupling, the gap in r²SCAN+rVV10 of a compound of Pb, Bi or Po can be far wider than the real one, as it is in PbTe and Bi₂Te₃.", "With spin–orbit coupling a gap in r²SCAN+rVV10 is usually too narrow, unless the bands are inverted, so it needn't be nearer the real one than the gap without."], "caution": "Some of these results are doubtful; see the notes after them.", "values": {"host_band_gap_eV": 0.95, "stable_charges": [3, 1, -3], "further_charges_may_be_stable": true, "transition_levels": [{"charges": "+3/+1", "above_valence_band_eV": 0.26, "below_conduction_band_eV": 0.69}, {"charges": "+1/-3", "above_valence_band_eV": 0.51, "below_conduction_band_eV": 0.44}]}, "structure": {"cell": {"a": 13.019, "b": 4.34, "c": 13.323, "beta": 109.01}, "sites": [["Bi", "2e", 0.0502, 0.25, 0.3321], ["Bi", "2e", 0.424, 0.25, 0.8574], ["Bi", "2e", 0.6513, 0.25, 0.5651], ["Sb", "2e", 0.816, 0.25, 0.0295], ["Te", "2e", 0.0264, 0.25, 0.8834], ["Te", "2e", 0.2411, 0.25, 0.2613], ["Te", "2e", 0.388, 0.25, 0.0692], ["Te", "2e", 0.4337, 0.25, 0.6124], ["Te", "2e", 0.7548, 0.25, 0.2152], ["Te", "2e", 0.8688, 0.25, 0.5078]], "relaxed_in": "r²SCAN+rVV10", "starting_structure": "a calculated one from the Alexandria database"}, "ground_state": {"method": "r²SCAN+rVV10", "program": "our DFT code", "energy_above_hull_meV_per_atom": 43, "magnetic_order": "none"}, "notes_on_the_results": {"notes": ["VASP then ran HSE06 on six of the defect's structures and on the perfect cell, with the atoms held. Those are the states that were stable in r²SCAN or might become so, and the hybrid hasn't tested any other charge. The valence-band top is the perfect cell's highest level, moved by r²SCAN's step from its k-point to the true top, and the gap of 0.9 eV is HSE06's by our DFT code. These values leave out spin–orbit coupling, which narrows the ground state's gap by 0.35 eV.", "A hybrid can put a charge's structures and spins in another order than r²SCAN+rVV10 does, and tends to favour bonds between anions. So any other one that r²SCAN+rVV10 had relaxed was to be repeated too, if by r²SCAN+rVV10's differences of energy it would come within 0.2 eV of being stable in HSE06, or within 0.8 eV where it has more such bonds than r²SCAN+rVV10's choice. That added three runs, at a charge of −1, but none of them changes the stable states.", "As the Fermi level rises through the gap, the defect's charge goes from +3 to +1, then −3. (+3/+1) lies 0.26 eV above the valence-band top and 0.69 eV below the conduction-band bottom. It takes more than one electron at once (negative U), and there the charge +2 lies 0.10 eV higher. (+1/−3) lies 0.51 eV above the valence-band top and 0.44 eV below the conduction-band bottom. It takes more than one electron at once (negative U), and there the charge 0 lies 0.44 eV higher by a hydrogen-like estimate, −1 lies 0.07 eV higher and −2 lies 0.37 eV higher.", "Counting from the valence-band top, the study from r²SCAN+rVV10's energies, in the same gap, has (+3/+1) at 0.24 eV; (+1/−3) at 0.45 eV. Not all of that study's levels are settled.", "At a charge of −3, its 6 nearest Te (at first 3.01 to 3.31 Å away) move by up to 0.2 Å outwards and 0.2 Å inwards. At a charge of +1, one Te atom nearby moves 2.6 Å, into the empty site, and then has 4 Te at 2.85 to 3.42 Å, and 6 atoms have between them formed 3 Te–Te bonds of 2.85 to 3.07 Å and 1 Sb–Te bond of 2.90 Å. At a charge of +3, one Te atom nearby moves 3.3 Å, into the empty site, and then has 4 Te at 2.84 to 3.12 Å, and 7 atoms have between them formed 4 Te–Te bonds of 2.84 to 3.12 Å and 1 Sb–Te bond of 2.89 Å.", "At the higher charges, the vacancy's holes can bond the anions around it in many ways. So further starting structures brought those anions together, or moved one towards the empty site. The most promising new structures, if any, were also relaxed in r²SCAN+rVV10, and count where it finds them clearly lower. A still lower one isn't ruled out. That near the valence-band top, and at so high a charge, (+3/+1) may not lie in the gap at all, given the error of the correction for the cell's size.", "At a charge of +1 and +3 it has in effect become Te on Bi's site beside a vacancy of Te. No barrier to that change was calculated, so a plain vacancy may persist, with other levels. Only the nearest neighbours are listed, so longer bonds may be left out."]}, "run_times": {"this_property": ["Our DFT code, r²SCAN single point, 2 runs (20 atoms): 22 s (18 k-points) and 38 s (56 k-points) on 4 vCPUs (Intel Xeon).", "Our DFT code, r²SCAN single point with band energies, 4 runs (20 atoms, 36 k-points): from 36 s (bands at 37 k-points) to 51 s (bands at 72 k-points) on 4 vCPUs, summing to 2.9 min.", "Our DFT code, r²SCAN single point with band energies (20 atoms, 36 k-points, bands at 42 k-points): 3 s on one H100 GPU.", "Our DFT code, HSE06 single point with band energies (20 atoms, 18 k-points, bands at 5 k-points): 8.6 min on 32 vCPUs (Intel Xeon).", "Our DFT code, r²SCAN DFPT Γ-point phonons, permittivity and Born charges with their ground state (20 atoms, 36 k-points, 144-point k-mesh for the density and further k-points of its own for the field's response): 4.7 min on 16 vCPUs (AMD EPYC).", "Our DFT code, r²SCAN DFPT Γ-point phonons with their ground state (20 atoms, 140 k-points): 15 min on 16 vCPUs (AMD EPYC).", "pydefect, finite-size charge corrections, 70 runs: 2 to 4 s each on 4 vCPUs, summing to 2.8 min.", "Its runs, timed or not, include those on the perfect crystal, and the semilocal search for the defect's structures."]}}